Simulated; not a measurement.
{"material": "amorphous Ge₁₄Se₅₀Te₃₆", "nominal_atomic_percent": {"Ge": 14.0, "Se": 50.0, "Te": 36.0}, "how_its_cells_were_made": "A learned potential (a NEP) cooled 6 melts of about 100 atoms (starting temperature 1200 K) at 0.7 K/ps, under 0.3 GPa, and another, PET-MAD, annealed them. VASP, in r²SCAN+rVV10 without spin, then relaxed each glass's atoms and volume at 0 K. The melts were cooled under a load, which was chosen to bring six trial glasses near their measured densities. So fast a quench leaves more disorder than a real glass has, and the composition may really crystallise or unmix.", "cell": "Number 1 of 6. One cell's values scatter about the glass's.", "atoms_in_the_cell": {"Ge": 14, "Se": 50, "Te": 36}, "structure": {"method": "A learned potential's quench, last relaxed in r²SCAN+rVV10 by our DFT code.", "cubic_cell_side_angstrom": 14.98, "positions_angstrom": {"Ge": [[5.36, 5.21, 6.0], [0.37, 9.32, 4.94], [6.17, 7.7, 13.25], [12.06, 2.94, 1.83], [12.18, 2.16, 7.09], [0.16, 9.99, 1.58], [9.47, 3.77, 3.3], [0.92, 6.44, 7.33], [5.84, 3.97, 2.83], [14.83, 3.25, 6.13], [13.72, 8.48, 13.52], [4.21, 14.71, 9.22], [12.38, 1.35, 10.56], [0.54, 8.01, 10.54]], "Se": [[14.67, 12.61, 5.93], [13.59, 9.81, 3.38], [6.05, 8.85, 3.23], [6.24, 13.49, 9.01], [11.44, 11.56, 8.42], [6.17, 2.24, 1.28], [1.71, 4.18, 7.27], [9.87, 1.99, 1.78], [5.69, 3.08, 5.01], [14.3, 1.11, 7.04], [3.88, 7.62, 13.67], [6.27, 9.15, 11.32], [12.41, 7.28, 0.14], [0.88, 1.71, 13.38], [11.09, 0.83, 12.52], [14.81, 10.5, 6.95], [0.57, 7.18, 12.76], [6.56, 8.04, 7.42], [12.48, 8.84, 11.5], [7.31, 6.62, 5.75], [2.36, 13.21, 8.94], [7.82, 5.33, 2.66], [11.57, 4.88, 3.11], [8.03, 13.53, 2.0], [14.15, 6.5, 1.63], [7.89, 8.5, 14.71], [11.04, 4.56, 13.63], [12.49, 12.61, 5.0], [10.95, 1.34, 5.2], [13.66, 3.32, 10.64], [14.31, 10.62, 14.4], [2.85, 7.99, 10.01], [9.09, 2.77, 5.46], [3.68, 6.49, 4.93], [14.27, 10.05, 10.56], [0.48, 3.21, 3.8], [2.51, 9.68, 4.15], [12.81, 4.4, 6.67], [2.65, 8.05, 7.66], [3.47, 3.89, 14.91], [10.64, 5.88, 9.33], [14.85, 6.97, 5.28], [12.75, 3.28, 14.55], [1.08, 7.78, 1.18], [4.15, 1.3, 10.97], [10.72, 1.81, 8.91], [8.67, 4.77, 8.67], [14.36, 6.51, 9.12], [13.55, 14.27, 10.34], [3.73, 1.37, 7.58]], "Te": [[0.91, 3.91, 14.66], [6.64, 14.46, 5.19], [9.44, 2.71, 12.55], [1.08, 13.89, 0.38], [10.65, 10.65, 1.41], [7.44, 0.32, 7.68], [10.55, 8.21, 8.32], [8.28, 11.52, 5.46], [5.13, 4.41, 8.52], [4.17, 4.41, 12.45], [6.86, 6.38, 9.48], [3.91, 0.94, 1.31], [6.76, 5.16, 12.86], [1.92, 11.85, 2.21], [11.63, 8.33, 5.78], [8.28, 14.51, 14.61], [2.12, 13.17, 12.88], [3.79, 14.9, 5.33], [9.36, 9.1, 4.45], [10.5, 13.14, 2.52], [8.82, 9.35, 11.11], [4.67, 13.64, 2.66], [5.68, 10.48, 5.17], [11.1, 11.53, 13.81], [9.57, 7.43, 12.97], [3.45, 9.87, 0.01], [5.88, 0.5, 12.75], [8.52, 12.18, 13.1], [13.95, 1.43, 2.85], [11.32, 12.97, 10.5], [1.02, 2.33, 10.9], [10.94, 13.53, 6.79], [3.0, 12.45, 6.59], [3.79, 5.55, 2.47], [5.89, 10.34, 1.17], [4.78, 12.94, 13.19]]}}, "density": {"method": "The volume that VASP's r²SCAN+rVV10 gave after the learned potential's quench.", "known_error": "It was about 4% under the measured density in 32 chalcogenide glasses and films.", "g_per_cm3": 4.72}, "thermal_conductivity": {"method": "Calculated by the harmonic theory of Allen and Feldman, in r²SCAN+rVV10 without spin, by our plane-wave PAW DFT code. That relaxed the cell's atoms again at its volume, to 0.003 eV/Å, and found its force constants by perturbation theory, at 300 eV and Γ. They were interpolated to 4×4×4 wavevectors, with the long-ranged forces of the Born charges. A mode's diffusivity sums its couplings to the others by the heat flux, and we gave that sum's delta function a Gaussian's standard deviation of 0.32 meV, which is four spacings of the lower half of the modes. The modes have Bose–Einstein statistics, and the structure is frozen at every temperature. Anharmonicity, the long free paths of sound waves, any electrons' heat and a film's interfaces are left out.", "known_error": "It usually reads low, and it failed its check on changes. For about 35 chalcogenide glasses and films at room temperature, it gave a median of about 0.75 of the measured value, and 0.6 to 1.15 for eight in ten. Most bulk selenides read about 0.7, as did Ge₂Sb₂Te₅, the best-measured film, while one laboratory's films and two Te-rich glasses mostly read high. It followed the changes among bulk Ge–Ga–Se glasses, but among like tellurides it did worse than assuming none. Other temperatures are unchecked, and many such glasses soften or crystallise below 600 K.", "at_300_k_w_per_m_k": 0.114, "along_x_y_and_z_at_300_k_w_per_m_k": [0.11, 0.0912, 0.141], "by_temperature_w_per_m_k": {"100 K": 0.107, "150 K": 0.111, "200 K": 0.113, "250 K": 0.114, "300 K": 0.114, "400 K": 0.115, "500 K": 0.115, "600 K": 0.115}}, "dielectric_response": {"method": "Perturbation theory in r²SCAN+rVV10 by our DFT code, on one shifted k-point, with the ions' part from the harmonic modes at Γ. One soft mode can dominate that part in a cell.", "known_error": "These weren't checked against measurements, and defect levels in a quenched cell's gap can inflate them. In 99 chalcogenide cells the electronic constant was a median 6% above that of a method in VASP, and the static one 9%. In this cell, the program warned that the k-points may be too few for this response.", "electronic_dielectric_constant": 9.5, "static_dielectric_constant": 15.4, "mean_born_charges_e": {"Ge": 2.43, "Se": -0.9, "Te": 0.31}}, "run_times": ["r²SCAN+rVV10 relaxation, perturbation theory with a field and Allen–Feldman sums in our DFT code (100 atoms): 3,178 s on 16 vCPUs (AMD EPYC)."]}